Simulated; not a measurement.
{"series": "P in place of Te at the dislocations of ZnTe", "what_changes": "the dislocation", "about": "These values are gathered from the members' own records, and the series may have further members that aren't given here. A pair of members is compared in the methods that have both. The methods disagree on it if two put it in opposite orders, each by more than any stated margin, and it's otherwise too close to tell if one is within that margin. Signs are counted likewise. A percentage is null where the mean size is within the margin. Agreement between methods doesn't show that they're right.", "quantities": [{"quantity": "the binding energy at the best place found, with the Fermi level at mid-gap unless a note says otherwise, in eV (positive for attraction)", "methods_and_checks": ["Plane-wave PAW DFT, on periodic arrays of dislocations 1 to 4 nm apart. r²SCAN relaxed the structures, and the other methods are single points. This kind of calculation missed its small check against measurements. In Si, r²SCAN binds neutral O 44% and neutral B 90% more strongly than measured, and neutral Au 53% more weakly, though measurements average over sites. A weaker check of sites, mostly against images of nitride alloys, passed with 9 of 10: in eight cases in GaN, AlN and diamond (four from one experiment) r²SCAN puts the solute on the observed side of the core, as its size alone would, and in GaN it picks the dislocation that gathers more Al, but not the one that gathers more Mg. Binding energies in other hosts, and the charge levels, are unchecked."], "members": [{"member": "30° Shockley partial (Te core)", "note": "Its charge is +1 at the core and −1 in the perfect crystal. Its record lists doubts.", "r²SCAN": -0.33, "HSE06": -0.06, "dielectric-dependent r²SCAN hybrid": -0.27}, {"member": "30° Shockley partial (Zn core)", "note": "Its charge is −1 at the core and −1 in the perfect crystal. Its record lists doubts."}, {"member": "perfect screw dislocation (glide set)", "note": "Its charge is −1 at the core and −1 in the perfect crystal.", "r²SCAN": 0.19, "HSE06": 0.19, "dielectric-dependent r²SCAN hybrid": 0.2}]}]}